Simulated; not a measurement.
{"formula": "InP", "space_group": "F-43m", "property": "the electronic and static permittivities, Born charges and optical vibrations at Γ", "method": {"name": "the dielectric response, starting from the crystal as relaxed in r²SCANh", "program": "our DFT code", "run_in": "r²SCANh", "by_quantity": ["birefringence: r²SCANh, of the electrons alone, at long wavelengths; in size", "refractive index: r²SCANh, of the electrons alone, at long wavelengths"], "in_general": "Perturbation theory gives the electronic permittivity and, except in most magnets, the Born charges. Where it can't take the ground state's functional, another stands in. Harmonic vibrations give the ions' part. Against measurements, r²SCAN's electronic permittivity was typically 5% off (HSE06's 2%), at worst 31% high or 66% low, and the top frequency 3%. Across 120 crystals, r²SCAN's static permittivity was typically 4% off below 20, and 21% above. Our DFT code gives the electrons' response and force constants. A repeat uses VASP. Our own scripts take slopes where runs give only forces or Berry phases, impose symmetry and sum rules, find the modes, and apply Gonze and Lee's formulas.", "caveats": ["Our DFT code calculated the response to a field and the vibrations at Γ by perturbation theory in r²SCANh, for the relaxed crystal. The field's k-mesh was a little too coarse. So the response is corrected by two thirds of the change that r²SCAN shows from that mesh to a converged one, since HSE06's electronic permittivity changed by about that share in our tests."]}, "structure": {"cell": {"a": 5.893}, "sites": [["In", "4a", 0, 0, 0], ["P", "4c", 0.25, 0.25, 0.25]], "relaxed_in": "r²SCANh", "starting_structure": "a measured one from the Crystallography Open Database"}, "values": {"electronic_permittivity": 9.1, "static_permittivity": 12.0, "refractive_index": 3.017, "birefringence": 0, "lowest_optical_vibration_at_Γ_in_cm⁻¹": 300, "highest_vibration_at_Γ_without_the_longitudinal_shift_in_cm⁻¹": 300, "highest_vibration_at_Γ_with_the_longitudinal_shift_in_cm⁻¹": 345}, "notes_on_the_results": {"notes": ["Our DFT code calculated the response to a field and the vibrations at Γ by perturbation theory in r²SCANh, for the relaxed crystal. The field's k-mesh was a little too coarse. So the response is corrected by two thirds of the change that r²SCAN shows from that mesh to a converged one, since HSE06's electronic permittivity changed by about that share in our tests. Uncorrected, its mean is 8.97.", "Electronic permittivity ε∞, with the ions held: 9.10. Well below the gap and above the vibrations, the mean gives a refractive index of 3.017.", "Born charges in e, as means over directions: In +2.58, P −2.58.", "Static permittivity, with the ions free and the cell held: 12.0. The ions' part comes from the vibration at 300 cm⁻¹, whose kinetic energy is 79% P and 21% In.", "Optical vibrations at Γ, without the longitudinal shift, in cm⁻¹: 300* (×3). Those marked * are infrared-active. With the field that a long polar wave brings, the highest frequency in any direction is 345 cm⁻¹."]}, "run_times": {"this_calculation": ["Our DFT code, r²SCANh DFPT Γ-point phonons with their ground state (2 atoms, 432 k-points): 49 s on 16 vCPUs (Intel Xeon).", "Our DFT code, r²SCANh single point (2 atoms, 6×6×6 k-mesh): 19 s on 16 vCPUs (Intel Xeon).", "Our DFT code, r²SCANh DFPT permittivity and Born charges with their ground state, 2 runs (2 atoms): 40 s (6×6×6 k-mesh) and 50 s (9×9×9 k-mesh) on 16 vCPUs (Intel Xeon).", "Our DFT code, r²SCAN DFPT permittivity and Born charges with their ground state, 2 runs (2 atoms): 8 s (9×9×9 k-mesh) and 46 s (432 k-points, 1,536-point non-uniform k-mesh for the field's response in a reduced basis) on 4 vCPUs (AMD EPYC).", "Together these used 46 vCPU-minutes."]}}